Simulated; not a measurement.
{"series": "O replaced by 2 X (0.8 per nm², or 1/4 for each (1×1) cell of the unreconstructed face), on bare Cu₂O(111)", "what_changes": "the halogen X", "about": "These values are gathered from the members' own records, and the series may have further members that aren't given here. A pair of members is compared in the methods that have both. The methods disagree on it if two put it in opposite orders, each by more than any stated margin, and it's otherwise too close to tell if one is within that margin. Signs are counted likewise. A percentage is null where the mean size is within the margin. Agreement between methods doesn't show that they're right.", "quantities": [{"quantity": "the mean energy of O(surface) + 2 HX(g) → 2 X(surface) + H₂O(g), in eV", "methods_and_checks": ["r²SCAN+rVV10, on the lowest structures that a search on learned potentials and DFT's relaxations found. A mean or a change counts from the starting surface. RPBE, rev-vdW-DF2 and HSE06 are single points on the r²SCAN+rVV10 structures and lattice, and of those only rev-vdW-DF2 has dispersion. The cell keeps the untreated lattice, so a modified layer can be strained. Energies have no zero-point, thermal or spin–orbit terms, and none is a barrier. These values haven't been checked against measurements."], "members": [{"member": "F", "note": "Back bonds broken in the cell, besides those of the atoms that were exchanged: 13. Added atoms that lie beneath a neighbour: 0. Atoms other than H, N, O, S and halogens that lie over 1.2 Å from the starting places that they best match: 6 Cu (up to 3.8 Å; 1 lifted by over 1.5 Å, and at most 2.0). New bonds among the surface's own atoms: 18 Cu–Cu and 3 Cu–O. Its own record lists a doubt.", "r²SCAN+rVV10": -1.26, "RPBE": -1.16, "rev-vdW-DF2": -1.08, "HSE06": -0.44}, {"member": "Cl", "note": "Back bonds broken in the cell, besides those of the atoms that were exchanged: 12. Added atoms that lie beneath a neighbour: 0. Atoms other than H, N, O, S and halogens that lie over 1.2 Å from the starting places that they best match: 5 Cu (up to 6.0 Å; 1 lifted by over 1.5 Å, and at most 2.1). New bonds among the surface's own atoms: 15 Cu–Cu. These changes count from a shifted, turned or mirrored copy of the starting surface, which is nearer to this structure. Its own record lists a doubt.", "r²SCAN+rVV10": -3.22, "RPBE": -2.87, "rev-vdW-DF2": -3.03, "HSE06": -2.41}], "agreement": {"margin": 0.03, "all methods": {"on_each_member's_sign": {"agree": 2, "disagree": 0}, "on_each_pair's_order": {"agree": 1, "disagree": 0}}, "RPBE against r²SCAN+rVV10": {"on_each_member's_sign": {"agree": 2, "disagree": 0}, "on_each_pair's_order": {"agree": 1, "disagree": 0}, "mean_difference": 0.225, "mean_absolute_difference_as_percent_of_the_mean_size": 10.0, "mean_absolute_difference_in_changes_between_members_as_percent_of_their_mean_size": 12.8}, "rev-vdW-DF2 against r²SCAN+rVV10": {"on_each_member's_sign": {"agree": 2, "disagree": 0}, "on_each_pair's_order": {"agree": 1, "disagree": 0}, "mean_difference": 0.185, "mean_absolute_difference_as_percent_of_the_mean_size": 8.3, "mean_absolute_difference_in_changes_between_members_as_percent_of_their_mean_size": 0.5}, "HSE06 against r²SCAN+rVV10": {"on_each_member's_sign": {"agree": 2, "disagree": 0}, "on_each_pair's_order": {"agree": 1, "disagree": 0}, "mean_difference": 0.815, "mean_absolute_difference_as_percent_of_the_mean_size": 36.4, "mean_absolute_difference_in_changes_between_members_as_percent_of_their_mean_size": 0.5}}}, {"quantity": "the rise of the vacuum level over the slab's inside, in eV", "methods_and_checks": ["r²SCAN+rVV10, on the lowest structures that a search on learned potentials and DFT's relaxations found. A mean or a change counts from the starting surface. RPBE, rev-vdW-DF2 and HSE06 are single points on the r²SCAN+rVV10 structures and lattice, and of those only rev-vdW-DF2 has dispersion. The cell keeps the untreated lattice, so a modified layer can be strained. Energies have no zero-point, thermal or spin–orbit terms, and none is a barrier. These values haven't been checked against measurements. A rebuilt layer's shift of levels depends on the structure that its search ended in, which all the methods share. In 76 such layers a second search moved it by a mean 22% (0.24 eV) in r²SCAN+rVV10, and by up to 2 eV, with a change of sign. It moved 78 plain overlayers' shifts by a mean 4%, and seven of those by 0.05 to 0.5 eV."], "members": [{"member": "F", "note": "Its own record lists a doubt.", "r²SCAN+rVV10": 0.24, "RPBE": 0.3, "rev-vdW-DF2": 0.3, "HSE06": 0.27}, {"member": "Cl", "note": "Its own record lists a doubt.", "r²SCAN+rVV10": 0.27, "RPBE": 0.33, "rev-vdW-DF2": 0.28, "HSE06": 0.31}], "agreement": {"margin": 0.03, "all methods": {"on_each_member's_sign": {"agree": 2, "disagree": 0}, "on_each_pair's_order": {"agree": 0, "disagree": 0, "too_close_to_tell": 1}}, "RPBE against r²SCAN+rVV10": {"on_each_member's_sign": {"agree": 2, "disagree": 0}, "on_each_pair's_order": {"agree": 0, "disagree": 0, "too_close_to_tell": 1}, "mean_difference": 0.06, "mean_absolute_difference_as_percent_of_the_mean_size": 23.5, "mean_absolute_difference_in_changes_between_members_as_percent_of_their_mean_size": 0.0}, "rev-vdW-DF2 against r²SCAN+rVV10": {"on_each_member's_sign": {"agree": 2, "disagree": 0}, "on_each_pair's_order": {"agree": 0, "disagree": 0, "too_close_to_tell": 1}, "mean_difference": 0.035, "mean_absolute_difference_as_percent_of_the_mean_size": 13.7, "mean_absolute_difference_in_changes_between_members_as_percent_of_their_mean_size": 166.7}, "HSE06 against r²SCAN+rVV10": {"on_each_member's_sign": {"agree": 2, "disagree": 0}, "on_each_pair's_order": {"agree": 0, "disagree": 0, "too_close_to_tell": 1}, "mean_difference": 0.035, "mean_absolute_difference_as_percent_of_the_mean_size": 13.7, "mean_absolute_difference_in_changes_between_members_as_percent_of_their_mean_size": 33.3}}}, {"quantity": "the energy to take off CuX(g), in eV", "methods_and_checks": ["r²SCAN+rVV10. Each value is one local removal from the lowest structure that a search found, with ligands from within 5 Å. What stays behind was only relaxed, so a value is an upper bound, and can jump by several eV between members with the atom that was within reach and how well its hole heals. All the methods share those structures, so their agreement doesn't make such a jump a trend in etching. None has been checked against a measurement. RPBE, rev-vdW-DF2 and HSE06 are single points on the r²SCAN+rVV10 structures and lattice, and of those only rev-vdW-DF2 has dispersion. The cell keeps the untreated lattice, so a modified layer can be strained. Energies have no zero-point, thermal or spin–orbit terms, and none is a barrier."], "members": [{"member": "F", "note": "Bonds cut: 1 Cu–O, 4 Cu–Cu and 1 Cu–F. It had 1 of its 1 ligand already. With the rest in its lowest known form it would be 3.46 eV in r²SCAN+rVV10, by a run with a doubt. Its own record lists a doubt.", "r²SCAN+rVV10": 3.7, "RPBE": 2.13, "rev-vdW-DF2": 3.0, "HSE06": 2.93}, {"member": "Cl", "note": "Bonds cut: 1 Cu–O, 4 Cu–Cu and 1 Cu–Cl. It had 1 of its 1 ligand already. Its own record lists a doubt.", "r²SCAN+rVV10": 3.68, "RPBE": 2.07, "rev-vdW-DF2": 3.06, "HSE06": 2.8}], "agreement": {"margin": 0.03, "all methods": {"on_each_member's_sign": {"agree": 2, "disagree": 0}, "on_each_pair's_order": {"agree": 0, "disagree": 1}}, "RPBE against r²SCAN+rVV10": {"on_each_member's_sign": {"agree": 2, "disagree": 0}, "on_each_pair's_order": {"agree": 0, "disagree": 0, "too_close_to_tell": 1}, "mean_difference": -1.59, "mean_absolute_difference_as_percent_of_the_mean_size": 43.1, "mean_absolute_difference_in_changes_between_members_as_percent_of_their_mean_size": null}, "rev-vdW-DF2 against r²SCAN+rVV10": {"on_each_member's_sign": {"agree": 2, "disagree": 0}, "on_each_pair's_order": {"agree": 0, "disagree": 0, "too_close_to_tell": 1}, "mean_difference": -0.66, "mean_absolute_difference_as_percent_of_the_mean_size": 17.9, "mean_absolute_difference_in_changes_between_members_as_percent_of_their_mean_size": null}, "HSE06 against r²SCAN+rVV10": {"on_each_member's_sign": {"agree": 2, "disagree": 0}, "on_each_pair's_order": {"agree": 0, "disagree": 0, "too_close_to_tell": 1}, "mean_difference": -0.825, "mean_absolute_difference_as_percent_of_the_mean_size": 22.4, "mean_absolute_difference_in_changes_between_members_as_percent_of_their_mean_size": null}}}]}